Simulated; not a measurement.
{"formula": "RbCuGaF6", "space_group": "C2", "property": "magnetic ground state among collinear orders", "method": {"name": "r²SCAN+U (U = 3 eV on Cu)", "program": "our DFT code", "known_error": "It can choose the wrong order, or give one to a crystal that really has none, and on three antiferromagnets of divalent Cu in our tests, r²SCAN with a U made the strongest coupling 1.3 to 1.9 times the measured one. Its competing phases and elements may have used any of our builds. Put on one zero, their energies agreed within 0.13 meV per atom in nine of ten, but about one magnetic run in fifty ended in another state."}, "notes": ["The moments are spins alone, and a site's is that within a sphere whose radius is about 0.4 of its atom's shortest bond.", "A label such as F1 counts that element's sites, in the structure's order.", "In our tests on five chlorides and bromides, the gap in r²SCAN with a U was up to 1.5 eV too narrow. We have tested no fluoride, whose gap may be several eV too narrow."], "caution": "Some of these results are doubtful; see the notes after them.", "structure": {"cell": {"a": 5.384, "b": 8.874, "c": 6.091, "beta": 91.84}, "sites": [["Rb", "2a", 0, 0, 0], ["Cu", "2b", 0, 0.6779, 0.5], ["Ga", "2b", 0, 0.3413, 0.5], ["F", "4c", 0.1177, 0.5093, 0.6758], ["F", "4c", 0.1595, 0.2092, 0.6937], ["F", "4c", 0.1975, 0.828, 0.66]], "relaxed_in": "r²SCAN+U (U = 3 eV on Cu)", "starting_structure": "a calculated one from the Alexandria database"}, "values": {"magnetic_order": "ferromagnetic", "kind_of_order_is_decided_in_this_method": false, "net_moment_μB_per_formula_unit": 1.0, "magnetisation_T": 0.08, "site_moments_μB": {"Cu": 0.81, "F1": 0.05, "F3": 0.04}}, "ground_state": {"method": "r²SCAN+U", "program": "our DFT code", "energy_above_hull_meV_per_atom": 34}, "repeats": [{"of": "relaxation and ground state", "report": ["VASP relaxed RbCuGaF₆ again in r²SCAN+U, from our DFT code's structure and magnetic order, with VASP's own PAW files. Our DFT code's values are in brackets.", "It has space group C2, with a = 5.374 Å (5.384 Å), b = 8.892 Å (8.874 Å), c = 6.079 Å (6.091 Å), β = 91.70° (91.84°), and no atom shifted by more than 0.020 Å within the cell.", "Formation energy: −2.630 eV per atom (−2.636).", "Volume: 16.13 Å³ per atom (16.16).", "Gap: 3.07 eV (2.88).", "Net moment: 1.00 μB per formula unit (1.00).", "Largest site moment: 0.83 μB (0.81).", "VASP's U acts within its atomic spheres, on other orbitals than our DFT code's, so the codes differ more than they would without a U. In our tests VASP's gaps were 0.1 to 0.4 eV larger with divalent Cu, and up to 0.3 smaller with monovalent. It bound monovalent Cu more weakly against divalent, by 0.3 to 0.5 eV for each Cu atom, where our DFT code matches the measured enthalpies by which its U was chosen. VASP's fitted energies for Cu and F were matched to our DFT code's results, so the formation energies agree partly by construction.", "The repeat ended in the magnetic order that it was started in.", "VASP can't search for the lowest filling of the d orbitals, so it was started from the one that our DFT code found, and kept that. Started from free atoms instead, it finds the same filling."], "run_times": {"this_calculation": ["The learned potential PET-OMat, finite-difference Hessian to precondition DFT's relaxation (9 atoms): 10 s on 4 vCPUs (AMD EPYC).", "VASP, r²SCAN+U relaxation (9 atoms, 294 k-points, spin-polarised, 3 steps): 38 min on 16 vCPUs (AMD EPYC).", "VASP, r²SCAN+U single point (9 atoms, 294 k-points, spin-polarised): 8.4 min on 16 vCPUs (AMD EPYC).", "VASP, r²SCAN+U single point with band energies (9 atoms, 294 k-points, bands at 157 k-points, spin-polarised): 12 min on 16 vCPUs (AMD EPYC).", "Together these used 15 vCPU-hours."]}}], "notes_on_the_results": {"notes": ["The lowest orders that were compared lie within 1 meV per magnetic atom of each other, so in this method the crystal would order only below about 10 K, if at all, unless other pairs of spins couple more strongly.", "The crystal lies 34 meV per atom above another structure of this formula, one built by analogy with a form of RbCuAlF₆, in space group Pnma.", "The magnetic order is undecided, since the lowest states are too close to rank with confidence. One of them has opposed spins and no net moment, and the values are for another.", "This is the lowest state found from seven collinear starts. With the full k-points, and relaxed only where that promised a gain, the best other state, in which the share of Cu–Cu pairs that are opposed is none at 5.19 Å and all at 6.09 Å, lies within 0.1 meV per Cu of it.", "The electrons with a U may settle in several states, and this is the lowest that a search found in this cell."]}}